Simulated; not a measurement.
{"formula": "HgTiTeO6", "space_group": "P-31c", "property": "band gap", "method": {"name": "HSE06, without phonons or spin–orbit coupling, but for the values that name the coupling", "program": "dft", "known_error": "In our tests on 25 oxides of early transition metals to which it gave 2 to 4 eV, HSE06 missed the measured gap, mostly an edge of absorption, by 0.4 eV on average, and was usually too wide."}, "notes": ["The change that spin–orbit coupling makes to the gap is from HSE06 made self-consistent with it."], "values": {"band_gap_eV": 2.96, "gap_type": "indirect", "valence_top_at": "M", "conduction_bottom_at": "Γ", "least_direct_gap_eV": 3.25, "least_direct_gap_at": "Γ", "band_gap_with_spin_orbit_eV": 2.92, "least_direct_gap_with_spin_orbit_eV": 3.18}, "structure": {"cell": {"a": 5.197, "c": 9.795}, "sites": [["Hg", "2b", 0, 0, 0], ["Ti", "2c", "1/3", "2/3", 0.25], ["Te", "2d", "2/3", "1/3", 0.25], ["O", "12i", 0.0056, 0.3778, 0.6419]], "relaxed_in": "r²SCAN", "starting_structure": "a calculated one from the Alexandria database"}, "ground_state": {"method": "r²SCAN", "program": "dft", "energy_above_hull_meV_per_atom": 3, "band_gap_eV": 1.92, "band_gap_with_spin_orbit_eV": 1.87, "magnetic_order": "none"}, "run_times": {"this_property": ["HSE06 single point with band energies (18 atoms, 48 k-points, bands at 2 k-points): 18 s on 16 vCPUs (AMD EPYC).", "HSE06 single point (18 atoms, 32 k-points): 19 s on 16 vCPUs (Intel Xeon).", "HSE06+SOC single point (18 atoms, 32 k-points): 1.9 min on 16 vCPUs (Intel Xeon).", "Together these used 40 vCPU-minutes."]}}